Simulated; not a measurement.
{"formula": "K2LiCdCl5", "space_group": "Cmc2_1", "property": "lattice thermal conductivity", "of": {"temperature_K": 300}, "method": {"name": "the phonons' Boltzmann equation with three-phonon, four-phonon and isotope scattering, and wave-like tunnelling between branches, on forces from r²SCAN+rVV10", "program": "The DFT code, phono3py 4.13 and FourPhonon 1.3, with our own scripts for the force constants", "known_error": "In our tests near 300 K, some in PBEsol, crystals that were too anharmonic for this method or had imaginary modes came out at 0.3 to 4 times the measured value."}, "notes": ["The crystal is taken as perfectly ordered, and any mixing of its elements on one kind of site, as in a solid solution, would usually lower the conductivity, and greatly if their masses differ widely.", "An element's sites are numbered in the order in which the structure lists them.", "Wavevectors q are in the reciprocal axes of the conventional cell. After ≡ comes the shortest equivalent one.", "The remaining notes are on the crystal's structure and ground state.", "The gap of a halide in r²SCAN+rVV10 is typically 25 to 35% too narrow, by our tests."], "caution": "Some of these results are doubtful; see the notes after them.", "values": {"conductivity_W_per_m_K": null}, "structure": {"cell": {"a": 4.037, "b": 17.561, "c": 12.661}, "sites": [["K", "4a", 0, 0.1057, 0], ["K", "4a", 0, 0.1289, 0.3716], ["Li", "4a", 0, 0.4439, 0.2404], ["Cd", "4a", 0, 0.2091, 0.6623], ["Cl", "4a", 0, 0.0606, 0.6446], ["Cl", "4a", 0, 0.2846, 0.0232], ["Cl", "4a", 0, 0.3088, 0.3036], ["Cl", "4a", 0, 0.353, 0.6812], ["Cl", "4a", 0, 0.5016, 0.4001]], "relaxed_in": "r²SCAN+rVV10", "starting_structure": "a calculated one from the Alexandria database"}, "ground_state": {"method": "r²SCAN+rVV10", "program": "dft", "energy_above_hull_meV_per_atom": 12, "magnetic_order": "none"}, "notes_on_the_results": {"notes": ["The conductivity isn't settled, since in displacements as large as thermal motion's at 300 K the cubic forces are 31.9% of the harmonic ones, and we trust force constants of the lattice at rest only up to 30%. Its phonons' widths are on average 6.7% of their frequencies. The fitted force constants give no imaginary phonon.", "The solution itself came to 0.72 W/(m K), as a mean over directions. That and the figures below may be far off, and count as no values. In our tests, crystals that were too anharmonic mostly came out at 0.4 to 0.9 times their measured conductivities, but CuI at 4 times. The force constants were fitted to the forces in 78 randomly displaced supercells, with Born charges found by perturbation theory with r²SCAN.", "By direction, the solution came to 1.06 W/(m K) along a, 0.54 along b and 0.55 along c.", "The heat capacity is 1.57 MJ/(m³ K). In displacements as large as classical thermal motion's, the cubic forces are 32% of the harmonic ones. The strongest bonds set that figure, which says little of a loosely held atom. Over all the modes, most of which carry little heat, the phonons' widths are on average 6.7% of their frequencies. Four-phonon collisions make 21% of the scattering of those that carry the heat.", "Half of the heat is carried by phonons below 32 cm⁻¹, and nine tenths below 117, in a spectrum that reaches 459 and whose widest gap runs from 286 to 358. Half is carried by free paths of over 6.1 nm, in modes that hold 0.90% of the heat capacity. Half is carried by phonons that are faster than 1.7 km/s, and half by those that live longer than 3.6 ps. These medians follow whichever modes still carry the heat, so more scattering can raise them.", "By frequency, in steps of 20 cm⁻¹ from zero, the shares of the heat are 27, 32, 15, 8, 5, 4, 3, 2 and 2%, with 3% above 180. By branch, counted from the lowest at each wavevector, the first 6 carry 22, 20, 17, 6, 5 and 2%, and the other 48 together 27%.", "These are the 8 modes with the largest shares of the heat on this mesh of 390 wavevectors, each with its number of equivalent wavevectors, its frequency, speed and lifetime, and their joint share: branch 3 at q = (0, 0, 1/5), ×2, 16 cm⁻¹, 2.9 km/s, 21 ps, 2.9%; branch 1 at q = (1/13, 0, 1/5), ×4, 14 cm⁻¹, 1.8 km/s, 26 ps, 2.9%; branch 2 at q = (1/13, 1/3, 1/5), ×8, 21 cm⁻¹, 1.9 km/s, 13 ps, 2.7%; branch 3 at q = (1/13, 0, 0), ×2, 25 cm⁻¹, 3.9 km/s, 8.5 ps, 2.6%; branch 2 at q = (0, 1/3, 0), ×2, 14 cm⁻¹, 2.1 km/s, 30 ps, 2.6%; branch 1 at q = (1/13, 0, 0), ×2, 14 cm⁻¹, 2.2 km/s, 26 ps, 2.5%; branch 1 at q = (1/13, 1/3, 1/5), ×8, 18 cm⁻¹, 2.0 km/s, 8.5 ps, 2.0%; branch 2 at q = (1/13, 0, 1/5), ×4, 17 cm⁻¹, 2.0 km/s, 13 ps, 1.7%. The modes nearest Γ also stand for the longer waves that the mesh misses, so their shares, and those of the lowest frequencies, depend on the mesh. The four-phonon rates are sampled at random, so the lifetime and share of a mode that is scattered mostly that way can be far off.", "It would be 20% higher without four-phonon scattering, 1% higher with one isotope of each element, and 1% lower by relaxation times, which treat every collision as resisting the flow. Tunnelling between modes gives 36% of it, or 0.26 W/(m K), which is left out of the shares of the heat above. Our own correction for the longest sound waves, which phono3py's mesh samples poorly, gives 9% of the conductivity. In grains of 100 nm, whose walls scatter every phonon, it is 0.66 W/(m K), or 92% as much. That includes 0.26 W/(m K) of tunnelling, which was calculated again with the walls' scattering added to the modes' widths. Of the heat in those grains, tunnelling aside, half is carried below 38 cm⁻¹ and nine tenths below 126, and the lowest three branches carry 55%. With tunnelling, the conductivity within such a grain is 0.98 W/(m K) along a, 0.49 along b and 0.50 along c. Tunnelling isn't calculated again for the mean values without four-phonon scattering and with one isotope of each element, but is held at 0.26 W/(m K).", "By the fitted force constants, the lowest optical mode at Γ is 35 cm⁻¹, with 47% of its kinetic energy on Cl (17% on Cl1 and 11% on Cl4), 39% on Cd and 13% on K; and the lowest mode of the waves that double the cell, at the zone-boundary point q = (1, 0, 0) ≡ (0, 1, 0), is 23 cm⁻¹, with 36% of its kinetic energy on Cl (13% on Cl4 and 12% on Cl2), 34% on Cd and 29% on K (18% on K2 and 11% on K1). Under 40 cm⁻¹ the fit can be off by tens of cm⁻¹, and can hide a weak instability. A mode can be low because its atoms are heavy, so these shares needn't show which atom is held most loosely.", "At 300 K its phonons are strongly damped. Heat then also shifts their frequencies, which is left out, and can change the value by a third or more.", "A separate calculation of its harmonic spectrum, by frozen waves, found no imaginary mode at its own wavevectors."]}, "run_times": {"this_property": ["Drawing of randomly displaced supercells: 1 s on 4 vCPUs (Intel Xeon).", "r²SCAN+rVV10 single point, 76 runs: from 8 s (72 atoms, 2 k-points) to 33 s (90 atoms, 2 k-points) on 16 vCPUs, summing to 21 min.", "r²SCAN+rVV10 single point, 6 runs (54 atoms, 2 k-points): 25 to 31 s each on 4 vCPUs (Intel Xeon), summing to 2.6 min.", "r²SCAN DFPT permittivity and Born charges with their ground state (18 atoms, 24 k-points, further k-points of its own for the field's response): 32 s on 16 vCPUs (Intel Xeon).", "phono3py and FourPhonon, phonon Boltzmann transport with three-phonon scattering and randomly sampled four-phonon processes, after a fit of force constants to given forces (18 atoms, 390 three-phonon q-points): 5.1 min on 16 vCPUs (Intel Xeon).", "Together these used 7.2 vCPU-hours."]}}